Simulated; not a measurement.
{"formula": "SnF2", "space_group": "P4_12_12", "property": "dielectric response", "method": {"name": "r²SCAN perturbation theory, at 0 K", "program": "dft", "known_error": "In our tests against measurements, in r²SCAN, electronic permittivities of main-group and closed-shell compounds were typically 4% too high (65 crystals), and static ones under 20 were 4% off (85, mostly measured at room temperature)."}, "notes": ["The indices and the reflectance, at normal incidence, hold well below the gap and above the vibrations, and the polarisability is by Clausius and Mossotti's relation. A single permittivity is a mean over directions, and the single index and the reflectance follow from the mean electronic permittivity. The principal indices are listed lowest first, and the birefringence is their spread.", "Tensors have x along a and y in the plane of a and b, and a Born tensor is that of the atom at its site's listed position, with a row for each direction of the field.", "The listed frequencies are harmonic, at Γ and transverse, with each degenerate set given once. Stability away from Γ wasn't calculated.", "The static permittivity is for a cell that keeps its shape, so it leaves out any part from a piezoelectric strain.", "The values leave out spin–orbit coupling.", "The remaining notes are on the crystal's structure and ground state.", "A real form can lie above another if it is made at high pressure or temperature. DFT can also misrank two forms, as r²SCAN puts rutile above anatase, and hcp Co above bcc.", "The gap of a halide in r²SCAN is typically 25 to 35% too narrow, by our tests."], "caution": "Some of these results are doubtful; see the notes after them.", "structure": {"cell": {"a": 5.056, "c": 8.594}, "sites": [["Sn", "4a", 0.0024, 0.0024, 0], ["F", "8b", 0.1349, 0.2789, 0.6569]], "relaxed_in": "r²SCAN", "starting_structure": "a calculated one from the Materials Project"}, "values": {"static_permittivity": 13.5, "electronic_permittivity": 3.23, "ionic_permittivity": 10.2, "refractive_index": 1.8, "principal_refractive_indices": [1.793, 1.793, 1.806], "birefringence": 0.013, "reflectance_below_the_gap": 0.081, "electronic_polarisability_Å3_per_formula_unit": 5.59, "static_permittivity_tensor": [[12.8, 0, 0], [0, 12.8, 0], [0, 0, 14.9]], "electronic_permittivity_tensor": [[3.22, 0, 0], [0, 3.22, 0], [0, 0, 3.26]], "born_charges_e": [{"site": "Sn", "mean": 2.98, "tensor": [[3.06, -0.33, -0.15], [-0.33, 3.06, 0.15], [-0.24, 0.24, 2.81]]}, {"site": "F", "mean": -1.49, "tensor": [[-1.57, -0.64, -0.49], [-0.88, -1.5, -0.69], [-0.77, -0.79, -1.4]]}], "infrared_active_frequencies_cm-1": [42, 42, 96, 125, 143, 168, 181, 192, 214, 350, 370, 451], "permittivity_that_each_adds": [0.82, 2.13, 0.56, 1.83, 0.04, 1.04, 0.13, 1.07, 1.1, 0.62, 0.65, 0.23], "other_optical_frequencies_cm-1": [34, 72, 85, 93, 95, 125, 157, 193, 214, 218, 342, 372, 447], "highest_polar_longitudinal_frequency_cm-1": 507}, "ground_state": {"method": "r²SCAN", "program": "dft", "energy_above_hull_meV_per_atom": 8, "magnetic_order": "none"}, "notes_on_the_results": {"notes": ["Of the 10.2 that the ions add to the mean permittivity, 2.13 comes from the vibration at 42 cm⁻¹ (kinetic energy 62% Sn and 38% F), 1.83 from that at 125 cm⁻¹ (61% Sn and 39% F) and 1.10 from that at 214 cm⁻¹ (84% F and 16% Sn). The lowest vibration that adds 0.1 or more is at 42 cm⁻¹ (90% F and 10% Sn), and adds 0.82. The polar vibrations' mean frequency, weighted by what each adds and taken over inverse squares, is 73 cm⁻¹.", "The lowest optical vibration's kinetic energy is 55% Sn and 45% F, and the highest one's 89% F and 11% Sn.", "The stiffness against its softest strain is too small, or too uncertain, to tell whether the structure is mechanically stable.", "The remaining notes are on the crystal's structure and ground state.", "The crystal lies 8 meV per atom above another structure of this formula, one from our own calculations in space group Pbcn."]}, "run_times": {"this_property": ["r²SCAN DFPT Γ-point phonons, permittivity and Born charges with their ground state (12 atoms, 75 k-points, further k-points of its own for the field's response): 33 s on 16 vCPUs (AMD EPYC)."]}}